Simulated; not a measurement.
{"formula": "Al2TiCl8", "space_group": "C2/c", "property": "lattice thermal conductivity", "of": {"temperature_K": 300}, "method": {"name": "the phonons' Boltzmann equation with three-phonon, four-phonon and isotope scattering but none by spins, and wave-like tunnelling between branches, on forces from r²SCAN+U+rVV10", "program": "The DFT code, phono3py 4.13 and FourPhonon 1.3, with our own scripts for the force constants", "known_error": "Our test against measurement left out runs that failed such a check."}, "notes": ["The forces are those of the antiferromagnetic state that was calculated, at 0 K. Heat that the spins carry is left out, and so is their scattering of phonons. That scattering would lower the lattice's part, above all where the spins are disordered. In our test at 300 K, MnF₂, MnO and MnTe, and NiO and Fe₂O₃ with a U, came out at 0.7 to 1.4 times their measured conductivities, but Cr₂O₃ at 3.4 times.", "An element's sites are numbered in the order in which the structure lists them.", "Wavevectors q are in the reciprocal axes of the conventional cell.", "The remaining notes are on the crystal's structure and ground state.", "In our tests on five chlorides and bromides, the gap in r²SCAN with a U was up to 1.5 eV too narrow.", "r²SCAN+U+rVV10 can choose the wrong magnetic order, or give one to a crystal that really has none."], "caution": "Some of these results are doubtful; see the notes after them.", "values": {"conductivity_W_per_m_K": null}, "structure": {"cell": {"a": 17.004, "b": 7.495, "c": 11.8, "beta": 131.48}, "sites": [["Al", "8f", 0.0924, 0.2427, 0.0364], ["Ti", "4e", 0, 0.4875, 0.25], ["Cl", "8f", 0.0663, 0.2611, 0.6825], ["Cl", "8f", 0.0893, 0.2418, 0.2176], ["Cl", "8f", 0.1592, 0.4891, 0.0347], ["Cl", "8f", 0.1697, 0.0133, 0.0525]], "relaxed_in": "r²SCAN+U+rVV10 (U = 1.4 eV on Ti)", "starting_structure": "a measured one from the Crystallography Open Database"}, "ground_state": {"method": "r²SCAN+U+rVV10", "program": "dft", "energy_above_hull_meV_per_atom": 21, "magnetic_order": "antiferromagnetic"}, "notes_on_the_results": {"notes": ["The conductivity isn't settled, since much of the heat would pass by tunnelling between modes, which this method overestimates in a crystal of weakly bound layers, chains or molecules.", "The solution itself came to 0.65 W/(m K), as a mean over directions. That and the figures below may be far off, and count as no values. The force constants were fitted to the forces in 70 randomly displaced supercells, with Born charges found by perturbation theory with PBEsol+U, on the crystal as relaxed in that, with a U of 4 eV on Ti.", "By direction, the solution came to 0.70 W/(m K) along a, 0.46 along b and 1.17 along c, and its principal values are 0.33, 0.46 and 1.17. The lowest lies along the normal to b and c. The lowest isn't settled, since much of it is tunnelling between modes, which this method overestimates across weakly bound layers or chains. The middle principal value, 0.46, may be too high, since 27% of it is tunnelling between modes, which this method overestimates across weakly bound chains or molecules.", "The heat capacity is 1.44 MJ/(m³ K). In displacements as large as classical thermal motion's, the cubic forces are 19% of the harmonic ones. The strongest bonds set that figure, which says little of a loosely held atom. Over all the modes, most of which carry little heat, the phonons' widths are on average 3.6% of their frequencies. Four-phonon collisions make 19% of the scattering of those that carry the heat.", "Half of the heat is carried by phonons below 31 cm⁻¹, and nine tenths below 209, in a spectrum that reaches 571 and whose widest gap runs from 344 to 440. Half is carried by free paths of over 7.0 nm, in modes that hold 1.3% of the heat capacity. Half is carried by phonons that are faster than 1.6 km/s, and half by those that live longer than 4.2 ps. These medians follow whichever modes still carry the heat, so more scattering can raise them.", "By frequency, in steps of 50 cm⁻¹ from zero, the shares of the heat are 70, 8, 8, 3, 4, 1, 0, 0, 0 and 5%, with 1% above 500. By branch, counted from the lowest at each wavevector, the first 6 carry 19, 22, 22, 4, 4 and 1%, and the other 60 together 28%.", "These are the 8 modes with the largest shares of the heat on this mesh of 270 wavevectors, each with its number of equivalent wavevectors, its frequency, speed and lifetime, and their joint share: branch 3 at q = (1/3, 0, −1/5), ×2, 26 cm⁻¹, 3.8 km/s, 9.9 ps, 3.1%; branch 3 at q = (1/3, 1/9, −1/5), ×4, 29 cm⁻¹, 3.4 km/s, 7.1 ps, 2.9%; branch 3 at q = (0, 1/9, 1/5), ×4, 28 cm⁻¹, 3.1 km/s, 6.7 ps, 2.5%; branch 2 at q = (0, 1/9, 0), ×2, 10 cm⁻¹, 2.0 km/s, 38 ps, 2.3%; branch 3 at q = (0, 0, 1/5), ×2, 25 cm⁻¹, 3.3 km/s, 8.6 ps, 2.3%; branch 3 at q = (0, 1/9, 0), ×2, 13 cm⁻¹, 2.5 km/s, 20 ps, 1.9%; branch 1 at q = (0, 1/9, 1/5), ×4, 16 cm⁻¹, 1.8 km/s, 12 ps, 1.5%; branch 1 at q = (1/3, 1/9, −1/5), ×4, 12 cm⁻¹, 1.6 km/s, 17 ps, 1.5%. The modes nearest Γ also stand for the longer waves that the mesh misses, so their shares, and those of the lowest frequencies, depend on the mesh. The four-phonon rates are sampled at random, so the lifetime and share of a mode that is scattered mostly that way can be far off.", "It would be 21% higher without four-phonon scattering, 1% higher with one isotope of each element, and the same by relaxation times, which treat every collision as resisting the flow. Tunnelling between modes gives 26% of it, or 0.17 W/(m K), which is left out of the shares of the heat above. Our own correction for the longest sound waves, which phono3py's mesh samples poorly, gives 10% of the conductivity. In grains of 100 nm, whose walls scatter every phonon, it is 0.60 W/(m K), or 92% as much. That includes 0.17 W/(m K) of tunnelling, which was calculated again with the walls' scattering added to the modes' widths. Of the heat in those grains, tunnelling aside, half is carried below 35 cm⁻¹ and nine tenths below 224, and the lowest three branches carry 59%. Tunnelling isn't calculated again for the mean values without four-phonon scattering and with one isotope of each element, but is held at 0.17 W/(m K).", "By the fitted force constants, the lowest optical mode at Γ is 47 cm⁻¹, with 76% of its kinetic energy on Cl (32% on Cl3 and 28% on Cl4) and 20% on Ti; and the lowest mode of the waves that double the cell, at the zone-boundary point q = (1, 0, 0), is 25 cm⁻¹, moving the atoms mostly along b, with 74% of its kinetic energy on Cl (21% on Cl3 and 21% on Cl4), 14% on Al and 12% on Ti. Under 40 cm⁻¹ the fit can be off by tens of cm⁻¹, and can hide a weak instability. A mode can be low because its atoms are heavy, so these shares needn't show which atom is held most loosely.", "A separate calculation of its harmonic spectrum, by frozen waves, found no imaginary mode at its own wavevectors."]}, "run_times": {"this_property": ["Drawing of randomly displaced supercells: 1 s on 4 vCPUs (AMD EPYC).", "r²SCAN+U+rVV10 single point, 74 runs (spin-polarised): from 17 s (66 atoms, 1 k-point) to 3.0 min (110 atoms, 2 k-points) on 16 vCPUs, summing to 64 min.", "PBEsol+U single point, 4 runs (22 atoms, spin-polarised): from 13 s (12 k-points, light settings) to 27 s (18 k-points) on 4 vCPUs (Intel Xeon), summing to 75 s.", "PBEsol+U search for the lowest filling of the orbitals, 2 runs (22 atoms, 9 k-points, spin-polarised, light settings): 22 to 60 s each on 4 vCPUs (Intel Xeon).", "PBEsol+U relaxation, 3 runs (22 atoms, spin-polarised): from 15 s (18 k-points, 2 steps) to 40 s (18 k-points, 9 steps) on 16 vCPUs (AMD EPYC), summing to 82 s.", "PBEsol+U single point with band energies, 2 runs (22 atoms, 60 k-points, spin-polarised): 37 s (bands at 27 k-points) and 41 s (bands at 59 k-points) on 16 vCPUs (AMD EPYC).", "PBEsol+U DFPT permittivity and Born charges with their ground state (22 atoms, 18 k-points, 32-point k-mesh for the field's response in a reduced basis, spin-polarised): 3.7 min on 16 vCPUs (AMD EPYC).", "phono3py and FourPhonon, phonon Boltzmann transport with three-phonon scattering and randomly sampled four-phonon processes, after a fit of force constants to given forces (22 atoms, 270 three-phonon q-points): 5.4 min on 16 vCPUs (AMD EPYC).", "Together these used 20 vCPU-hours."]}}